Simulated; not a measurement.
{"formula": "Zr12In3Al", "space_group": "P4/mmm", "property": "electric field gradients and quadrupole couplings", "method": {"name": "r²SCAN", "program": "dft", "known_error": "In our tests on 74 crystals, 83 quadrupole couplings of various elements lay typically 10% from the measured ones, and within 25% four times in five, though small ones can be far off."}, "notes": ["The gradients are for atoms at rest. Vzz is the tensor's principal value of largest size. A coupling is the size of eQVzz/h, for the isotope's tabulated quadrupole moment Q (Stone, IAEA, INDC(NDS)-0833, 2021). A site's number counts its element's sites in the structure's order.", "Spin–orbit coupling is left out, which can move the gradients at and beside In. In our tests it moved some heavy elements' by next to nothing, and Bi's in Bi₂Se₃ by over half."], "caution": "Some of these results are doubtful; see the notes after them.", "structure": {"cell": {"a": 4.445, "c": 17.762}, "sites": [["Zr", "1a", 0, 0, 0], ["Zr", "1b", 0, 0, 0.5], ["Zr", "2g", 0, 0, 0.2524], ["Zr", "4i", 0, 0.5, 0.1262], ["Zr", "4i", 0, 0.5, 0.3796], ["In", "1c", 0.5, 0.5, 0], ["In", "2h", 0.5, 0.5, 0.2524], ["Al", "1d", 0.5, 0.5, 0.5]], "relaxed_in": "r²SCAN", "starting_structure": "a calculated one from the Alexandria database"}, "values": {"sites": {"Zr1": {"Vzz_1e21_V_per_m2": -1.61, "asymmetry": 0.0, "isotope": "91Zr", "quadrupole_coupling_size_MHz": 6.84, "highest_NQR_line_MHz": 2.05}, "Zr2": {"Vzz_1e21_V_per_m2": 1.26, "asymmetry": 0.0, "isotope": "91Zr", "quadrupole_coupling_size_MHz": 5.35, "highest_NQR_line_MHz": 1.6}, "Zr3": {"Vzz_1e21_V_per_m2": -2.29, "asymmetry": 0.0, "isotope": "91Zr", "quadrupole_coupling_size_MHz": 9.74, "highest_NQR_line_MHz": 2.92}, "Zr4": {"Vzz_1e21_V_per_m2": -2.23, "asymmetry": 0.06, "isotope": "91Zr", "quadrupole_coupling_size_MHz": 9.48, "highest_NQR_line_MHz": 2.84}, "Zr5": {"Vzz_1e21_V_per_m2": null}, "In1": {"Vzz_1e21_V_per_m2": 0.38, "asymmetry": 0.0, "isotope": "115In", "quadrupole_coupling_size_MHz": 7.03, "highest_NQR_line_MHz": 1.17}, "In2": {"Vzz_1e21_V_per_m2": 0.59, "asymmetry": 0.0, "isotope": "115In", "quadrupole_coupling_size_MHz": 11.1, "highest_NQR_line_MHz": 1.84}, "Al": {"Vzz_1e21_V_per_m2": -0.29, "asymmetry": 0.0, "Vzz_axis": "along c", "isotope": "27Al", "quadrupole_coupling_size_MHz": 1.02, "highest_NQR_line_MHz": 0.305}}}, "ground_state": {"method": "r²SCAN", "program": "dft", "energy_above_hull_meV_per_atom": 1, "magnetic_order": "none"}, "notes_on_the_results": {"notes": ["In 10²¹ V/m², Vzz comes out as −0.48 (asymmetry 0.09) at Zr5. That isn't given as a value, since it changes much with the k-points.", "By Löwdin's projections, Al's p orbital along the axis of Vzz holds 0.87 electrons, and the two across it 0.86 each on average. These counts move charge from anions to cations, so they compare only between sites with like neighbours, and to about 0.03 electron. In our tests an imbalance of under 0.2 electron followed the gradient poorly.", "At Zr1, Zr2, Zr3, Zr4, In1 and In2, a coarser mesh of k-points may change the gradient by up to a quarter, or by 0.04 × 10²¹ V/m² where it is small."]}, "run_times": {"this_property": ["r²SCAN single point with electric field gradients (16 atoms, 588 k-points): 15 s on 16 vCPUs (AMD EPYC).", "r²SCAN single point with electric field gradients (16 atoms, 256 k-points): 29 s on 4 vCPUs (AMD EPYC).", "r²SCAN single point (16 atoms, 676 k-points): 26 s on 16 vCPUs (AMD EPYC).", "Together these used 13 vCPU-minutes."]}}